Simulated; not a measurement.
{"formula": "Fe", "space_group": "Im-3m", "property": "sound speeds, the Debye temperature, and rough estimates of the thermal conductivity", "method": {"name": "Christoffel's equation for sound, starting from the crystal as relaxed in BLYP", "program": "dft", "run_in": "BLYP", "by_quantity": ["Debye temperature, longitudinal speed of sound, transverse speed of sound: BLYP, from the elastic constants"], "in_general": "The elastic constants, from strained cells in the ground state's own method, give the speeds and the Debye temperature. Cahill's model gives the conductivity of a glass, and Slack's formula a rough one for the crystal, with no scattering calculated and the anharmonicity guessed from Poisson's ratio. In our test on 51 measured crystals, with r²SCAN's elastic constants, Slack's was typically off by a factor of 2.6, either way. The ground state's own program gives the stresses. Our own scripts fit the elastic constants to them, and apply the published formulas."}, "structure": {"cell": {"a": 2.873}, "sites": [["Fe", "2a", 0, 0, 0]], "relaxed_in": "BLYP", "starting_structure": "a measured one from the Crystallography Open Database"}, "values": {"longitudinal_sound_speed_of_a_polycrystal_in_km/s": 5.71, "shear_sound_speed_of_a_polycrystal_in_km/s": 2.87, "Debye_mean_of_the_sound_speeds_in_km/s": 3.21, "highest_sound_speed_in_any_direction_in_km/s": 5.83, "lowest_sound_speed_in_any_direction_in_km/s": 2.62, "acoustic_impedance_of_a_polycrystal_in_MRayl": 44.6, "Debye_temperature_from_the_elastic_constants_in_K": 419, "least_lattice_thermal_conductivity_at_300_K_by_Cahill's_model_in_W/(m_K)": 1.06, "lattice_thermal_conductivity_at_300_K_by_Slack's_formula_in_W/(m_K)": null}, "notes_on_the_results": {"notes": ["Sound, from the elastic constants by the DFT code's BLYP: in a polycrystal 5.71 km/s lengthwise and 2.87 in shear, from a bulk modulus of 169 GPa, a shear modulus of 64.3 GPa and a density of 7.82 g/cm³. Its acoustic impedance is 44.6 MRayl.", "The three waves' speeds in km/s are 5.54, 3.05 and 3.05 along a. Over all directions they range from 2.62 to 5.83.", "Debye temperature: 419 K, from a mean speed of 3.21 km/s, which is over the single crystal's directions and weights the slowest waves most.", "Cahill's model gives 1.06 W/(m K) at 300 K for the conductivity that its lattice would have as a glass, which is roughly the least that it could have.", "In BLYP it is a metal, whose electrons carry and scatter heat, so Slack's estimate is left out."]}, "run_times": {"this_calculation": ["BLYP relaxation in a fixed cell for the elastic constants, 2 runs (1 atom, 33×33×33 k-mesh, spin-polarised, 1 step): 12 to 35 s each on 16 vCPUs (AMD EPYC).", "BLYP relaxation in a fixed cell for the elastic constants (1 atom, 33×33×33 k-mesh, spin-polarised, 1 step): 9 s on 4 vCPUs (AMD EPYC).", "Together these used 13 vCPU-minutes."]}}